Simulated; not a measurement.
{"formula": "Bi2FeSbO8", "space_group": "Cmmm", "property": "Mössbauer parameters", "of": {"nucleus": "121Sb"}, "method": {"name": "r²SCAN", "program": "dft", "known_error": "In our tests its isomer shifts missed 16 measured ones by 0.5 mm/s on average, and its quadrupole couplings missed 83 measured ones of various elements, three of them Sb's, by 10% in the median."}, "notes": ["The parameters are for atoms at rest. Velocities are for the γ ray of 37.13 keV. They are calculated without the U, on the structure and in the magnetic order that r²SCAN+U gave. The coupling is eQVzz, for the ground level's tabulated quadrupole moment Q of −543 mb (Stone, IAEA, INDC(NDS)-0833, 2021).", "The hyperfine field rests on the calculated magnetic order, leaves out its orbital and dipolar parts, and isn't given as a value. At Sb in Pd₂MnSb it was 15% too large (Phys. Rev. C 13, OSTI 7362589).", "The isomer shift is against InSb, from the density at the nucleus by a straight line that is fitted to the measured shifts of 16 sites. In our tests that line put InSb itself at +0.47 mm/s, and not at zero. How well it ranks similar crystals hasn't been tested.", "Spin–orbit coupling is left out, which can move the gradients at and beside Bi and Sb. In our tests it moved some heavy elements' by next to nothing, and Bi's in Bi₂Se₃ by over half.", "The gradients are those of the magnetic state, whose order, uneven filling of the orbitals or slight distortion can give a site a gradient or an asymmetry that the structure's symmetry forbids.", "The remaining notes are on the crystal's structure and ground state.", "r²SCAN+U can choose the wrong magnetic order, or give one to a crystal that really has none."], "caution": "The crystal's structure or ground state is in some doubt; see the notes after the results.", "values": {"sites": {"Sb": {"isomer_shift_mm_per_s": 7.26, "quadrupole_coupling_mm_per_s": -2.39, "Vzz_1e21_V_per_m2": 5.46, "asymmetry": 0.74, "Vzz_axis": "along b", "contact_hyperfine_field_T": null}}}, "structure": {"cell": {"a": 6.853, "b": 6.957, "c": 6.632}, "sites": [["Bi", "4k", 0, 0, 0.2449], ["Fe", "2b", 0.5, 0, 0], ["Sb", "2c", 0.5, 0, 0.5], ["O", "4g", 0.2152, 0, 0], ["O", "4h", 0.21, 0, 0.5], ["O", "8n", 0, 0.32, 0.261]], "relaxed_in": "r²SCAN+U (U = 2.5 eV on Fe)", "starting_structure": "a calculated one from the Alexandria database"}, "ground_state": {"method": "r²SCAN+U", "program": "dft", "energy_above_hull_meV_per_atom": 124, "magnetic_order": "ferromagnetic", "kind_of_order_is_decided_in_this_method": false}, "notes_on_the_results": {"notes": ["At Sb the calculation gives a contact hyperfine field of +17.3 T, counted as positive along the crystal's net spin moment.", "By Löwdin's projections, Sb's valence shell holds 1.03 s and 1.76 p electrons, of which the p orbital along the axis of Vzz holds 0.58 electrons, and the two across it 0.59 each on average. These counts move charge from anions to cations, so they compare only between sites with like neighbours, and to about 0.03 electron. In our tests an imbalance of under 0.2 electron followed the gradient poorly. In a few test crystals an s electron was worth about −19 mm/s of shift, and a p electron +1.", "The remaining notes are on the crystal's structure and ground state.", "The magnetic order is undecided, since the lowest states are too close to rank with confidence.", "The electrons with a U may settle in several states, and this is the lowest that a search found in this cell.", "The crystal comes out as a metal with its U, which suits insulators: a U favours moments, and an order of charges or orbitals that would open a gap can be missed."]}, "run_times": {"this_property": ["r²SCAN single point (12 atoms, 72 k-points, spin-polarised): 22 s on 4 vCPUs (AMD EPYC).", "r²SCAN single point, 2 runs (12 atoms, 576 k-points, spin-polarised): 42 to 49 s each on 16 vCPUs (AMD EPYC).", "r²SCAN single point with electric field gradients, 2 runs (12 atoms, spin-polarised): 44 s (576 k-points) and 52 s (1,176 k-points) on 16 vCPUs (AMD EPYC).", "Together these used 51 vCPU-minutes."]}}